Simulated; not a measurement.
{"formula": "YbRhIn2", "space_group": "Cmcm", "property": "orbital make-up of the electronic states", "method": {"name": "r²SCAN, with Löwdin's projections of the states", "program": "our DFT code", "known_error": "In our tests on 61 crystals, our DFT code and VASP agreed within 0.05 eV on a centre and 1 point on a share nine times in ten, but another choice of orbitals often changes a share by 10 to 60% of itself, and typically moves a centre by 0.1 eV, or by 0.3 for an early metal's d and 0.7 for a metal's p."}, "notes": ["Our DFT code projects the states on free atoms' orbitals, made orthogonal by Löwdin's method, and our own script averages over energy, so counts and shares are approximate.", "A shell's centre is the mean energy of the middle 80% of its filled states, over all its element's atoms, and its marks are the means around their 10% and 90% points. Its count includes its share of the bonds, so a formally empty shell has one too.", "Energies are from the Fermi level, and states are counted down to −12 eV, or −17 for Yb 5d, In 5s and In 5p. A shell may have gaps between its marks, so its centre is a mean and needn't be a level. Weight in a distant band can pull a mark far out, and the centre too.", "Densities of states are of both spins, and are converged to about 5%, except beside narrow peaks and in dips. Those at the Fermi level are averaged over about 0.1 eV, so beside a steep edge they take in its tail.", "The rest of the states lies in shells that aren't named, such as most elements' outer s, or in no orbital, as between the atoms. Most metals' empty p shells aren't projected on, so their neighbours' counts and shares take in part of that weight.", "The d shell of Yb is wide enough to take in part of the neighbours' states, so its weight in the filled states and at the Fermi level can be too high.", "These states are calculated without spin–orbit coupling, which would split In 5p and Yb 4f.", "The remaining notes are on the crystal's structure and ground state.", "r²SCAN binds trivalent Yb too weakly, by about 0.6 eV for each Yb atom beyond its usual error, and divalent YbCl₂ by 0.4, in our tests against measurement. It also puts Yb's filled 4f levels too high, which narrows the gap of a compound of divalent Yb or closes it."], "caution": "The crystal's structure or ground state is in some doubt; see the notes after the results.", "values": {"filled_shells": {"Yb 5d": {"electrons_per_atom": 1.8, "centre_eV": -3.32, "lower_mark_eV": -7.1, "upper_mark_eV": -0.5}, "Yb 4f": {"electrons_per_atom": 13.7, "centre_eV": -0.31, "lower_mark_eV": -0.4, "upper_mark_eV": -0.2}, "Rh 4d": {"electrons_per_atom": 8.5, "centre_eV": -2.21, "lower_mark_eV": -3.6, "upper_mark_eV": -1.0}, "In 5s": {"electrons_per_atom": 1.0, "centre_eV": -6.02, "lower_mark_eV": -8.2, "upper_mark_eV": -2.2}, "In 5p": {"electrons_per_atom": 2.0, "centre_eV": -2.91, "lower_mark_eV": -6.5, "upper_mark_eV": -0.6}}, "states_at_the_fermi_level_per_eV_per_atom": 0.75, "mean_states_per_eV_per_atom_in_ranges_from_the_fermi_level": {"−1.5 to 0 eV": 2.82, "−0.3 to 0 eV": 5.62, "0 to 0.3 eV": 0.56, "0 to 1.5 eV": 0.43}, "shares_at_the_fermi_level_percent": {"Yb 4f": 45, "In 5p": 23, "Rh 4d": 15, "Yb 5d": 11, "In 5s": 3, "the rest": 4}, "states_at_the_fermi_level_per_eV_per_atom_of_its_element": {"Yb 5d": 0.32, "Yb 4f": 1.35, "Rh 4d": 0.46, "In 5s": 0.04, "In 5p": 0.35}}, "structure": {"cell": {"a": 4.201, "b": 10.201, "c": 8.103}, "sites": [["Yb", "4c", 0, 0.0662, 0.25], ["Rh", "4c", 0, 0.7805, 0.25], ["In", "8f", 0, 0.3545, 0.0503]], "relaxed_in": "r²SCAN", "starting_structure": "a calculated one from the Materials Project"}, "ground_state": {"method": "r²SCAN", "program": "our DFT code", "energy_above_hull_meV_per_atom": 0, "magnetic_order": "none"}, "notes_on_the_results": {"notes": ["Within 1.5 eV of the Fermi level the density of states, per eV and atom and averaged over about 0.1 eV, is highest (15.75) at −0.30 eV. It stays above half of that from −0.42 to −0.23 eV. Within 1.5 eV of the Fermi level it is lowest (0.19) at the upper end of that range.", "The remaining notes are on the crystal's structure and ground state.", "Learned potentials relaxed some other structures of this formula and put them higher, and DFT didn't calculate them, so one may still be lower.", "Spin–orbit coupling takes the ground state's density of states at the Fermi level from 0.75 to 1.50 per eV per atom. So large a change may come from a sharp peak, and is then unreliable."]}, "run_times": {"this_property": ["Our DFT code, r²SCAN single point with density of states (8 atoms, 405 k-points, 2,312-point k-mesh for the density of states): 41 s on 16 vCPUs (AMD EPYC)."]}}